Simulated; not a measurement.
{"formula": "LiY3S4", "space_group": "Pm-3m", "property": "optical response and colour of a metal", "method": {"name": "r²SCAN", "program": "dft", "known_error": "In our tests on 21 metals, its reflectance near 633 nm missed the measured one by 4 percentage points in the median, but by 19 to 28 in copper, TiN and AuAl₂, and in an earlier test by 38 in VN."}, "notes": ["The spectrum is that of independent particles, without local fields or spin–orbit coupling. The free electrons' damping isn't calculated, but taken as 0.1 eV. The transitions between bands are smeared by 0.1 eV, and their lifetimes, which would smooth peaks and dips, are left out.", "A reflectance is a flat surface's at normal incidence, and the colour is that of its mirror reflection in daylight. They and ε are means over polarisations. The film is free-standing and has that mean ε, and the sunlight is AM1.5G. The sphere is far smaller than the wavelength, and a value for a range is a mean over photon energy. The dip is the lowest clear local minimum from 390 to 750 nm, and its place is only rough.", "The lowest plasmon is taken as the first energy at which ε₁ rises through zero with an ε₂ under 2, or under 5 if that zero is sharp. The strongest peak of energy loss can lie far higher."], "structure": {"cell": {"a": 5.489}, "sites": [["Li", "1a", 0, 0, 0], ["Y", "3c", 0, 0.5, 0.5], ["S", "1b", 0.5, 0.5, 0.5], ["S", "3d", 0.5, 0, 0]], "relaxed_in": "r²SCAN", "starting_structure": "a calculated one from the Alexandria database"}, "values": {"unscreened_plasma_energy_of_free_electrons_eV": 4.99, "lowest_plasmon_eV": 2.27, "interband_onset_eV": 1.4, "width_of_clear_window_above_plasmon_eV": 1.91, "reflectance_percent": {"450 nm": 4, "550 nm": 19, "633 nm": 51, "650 nm": 54}, "permittivity_at_633_nm": {"ε1": -2.0, "ε2": 1.9}, "dip_in_reflectance": {"wavelength_nm": 470, "reflectance_percent": 4}, "interband_ε2": {"0.5 eV": 0.22, "0.75 eV": 0.14, "1 eV": 0.15, "1.25 eV": 0.28, "1.5 eV": 2.3, "2 eV": 1.4, "3 eV": 0.29, "5 eV": 5.6}, "plasmonic_quality_−ε1/ε2_at_633_nm": 1.1, "colour_CIELAB": {"L*": 55, "a*": 30, "b*": 53, "C*": 61}, "sunlight_absorbed_by_an_opaque_piece_percent": 48, "daylight_through_a_10_nm_film_percent": 86, "absorption_of_a_small_sphere_in_water_um2_per_um3": {"400 to 700 nm": 24, "700 to 1350 nm": 26}, "mean_interband_ε2_from_800_to_2500_nm": 0.47}, "ground_state": {"method": "r²SCAN", "program": "dft", "energy_above_hull_meV_per_atom": 0, "magnetic_order": "none"}, "notes_on_the_results": {"notes": ["With the transitions between bands, the lowest plasmon lies at 2.27 eV, where the mean ε₁ rises through zero and ε₂, with the free electrons' part, is 1.2.", "Up to 8 eV, the mean ε₂ of the transitions between bands has local peaks of 3.7 at 1.7 eV, 7.8 at 5.7 eV and 8.2 at 7.4 eV. It first reaches 1 at 1.40 eV. It stays under 1 from the plasmon up to 4.18 eV, which is a clear window of 1.91 eV.", "Between 0.5 and 5 eV, a small sphere of it in water absorbs with its most prominent peak at 1.88 eV, where its cross-section for each volume is 76 μm² per μm³ and ε is −2.7 + 2.3i. The sphere's plasmon needs ε₁ near −3.5 and a small ε₂."]}, "run_times": {"this_property": ["r²SCAN single point with independent-particle optics (8 atoms, 500 k-points, 95 bands, k·p interpolation between the k-points): 32 s on 4 vCPUs (Intel Xeon)."]}}